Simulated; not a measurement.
{"formula": "NaHF2", "space_group": "I4/mcm", "property": "Seebeck coefficient against doping and temperature", "of": {"carriers": "holes"}, "method": {"name": "Boltzmann equation at a constant relaxation time, on r²SCAN's bands with spin–orbit coupling", "program": "The DFT code and BoltzTraP2 26.3.1", "known_error": "In our only tests with gaps over 1 eV in r²SCAN, on three oxides and TiCoSb, whose gaps reach 2.2 eV, it fell short of all 14 measured coefficients, typically by a third."}, "notes": ["BoltzTraP2 interpolated the bands from 257 k-points that symmetry leaves distinct, and misses further points near the edges by about 1 meV.", "Each mass is that of one parabolic band with as many holes and the same conductivity or Seebeck coefficient.", "While one sign of carrier conducts, the coefficient depends on how the relaxation time changes with energy, and not on its length. The second set of values has scattering in proportion to the density of states, which in doped crystals missed measurements by more, nearly always falling short, and sometimes had the wrong sign.", "Doping only moves the Fermi level in the static crystal's bands, which is crude at 10²¹ per cm³. Phonon drag and polarons are left out, and whether the crystal can be so doped or so heated isn't calculated.", "The remaining notes are on the crystal's structure and ground state.", "The gap of a halide in r²SCAN is typically 25 to 35% too narrow, by our tests."], "caution": "Some of these results are doubtful; see the notes after them.", "structure": {"cell": {"a": 5.145, "c": 5.753}, "sites": [["Na", "4a", 0, 0, 0.25], ["H", "4d", 0, 0.5, 0], ["F", "8h", 0.1563, 0.6563, 0]], "relaxed_in": "r²SCAN", "starting_structure": "a calculated one from the Materials Cloud three-dimensional crystals database, as copied in the data set Massive Atomic Diversity"}, "values": {"net_doping_per_cm3": [1e+18, 1e+19, 1e+20, 1e+21], "seebeck_coefficient_microvolt_per_K": {"300 K": [834, 636, 439, 247], "600 K": [911, 712, 514, 317], "900 K": [942, 744, 546, 347]}, "seebeck_coefficient_with_scattering_by_density_of_states_microvolt_per_K": {"300 K": [752, 554, 360, 191], "600 K": [868, 670, 472, 279], "900 K": [913, 715, 517, 320]}, "seebeck_coefficient_by_axis_microvolt_per_K": {"a": {"300 K": [836, 638, 440, 247], "600 K": [911, 713, 514, 317], "900 K": [942, 743, 545, 346]}, "c": {"300 K": [746, 548, 352, 179], "600 K": [884, 688, 490, 301], "900 K": [1000, 804, 606, 413]}}, "conductivity_over_relaxation_time_1e18_per_ohm_m_s": {"300 K": [0.0067, 0.067, 0.67, 6.8], "600 K": [0.0069, 0.069, 0.69, 6.9], "900 K": [0.0066, 0.066, 0.65, 6.5]}, "conductivity_over_relaxation_time_by_axis_1e18_per_ohm_m_s": {"a": {"300 K": [0.0099, 0.099, 0.99, 10], "600 K": [0.01, 0.1, 1.0, 10], "900 K": [0.0097, 0.097, 0.97, 9.7]}, "c": {"300 K": [0.00031, 0.0031, 0.03, 0.24], "600 K": [0.0002, 0.002, 0.02, 0.19], "900 K": [0.0002, 0.002, 0.02, 0.2]}}, "fermi_level_below_the_valence_band_top_eV": {"300 K": [-0.17, -0.11, -0.05, 0.01], "600 K": [-0.41, -0.29, -0.17, -0.05], "900 K": [-0.67, -0.49, -0.31, -0.13]}, "conductivity_mass_in_electron_masses": {"300 K": [4.2, 4.2, 4.2, 4.1], "600 K": [4.1, 4.1, 4.1, 4.1], "900 K": [4.3, 4.3, 4.3, 4.3]}, "seebeck_mass_in_electron_masses": {"300 K": [14, 14, 14, 14], "600 K": [13, 13, 13, 13], "900 K": [11, 11, 11, 11]}, "highest_power_factor_over_relaxation_time_1e10_W_per_m_K2_s": {"300 K": 41, "600 K": 69, "900 K": 79}, "doping_at_that_power_factor_per_cm3": {"300 K": 1e+21, "600 K": 1e+21, "900 K": 1e+21}, "seebeck_coefficient_at_that_power_factor_microvolt_per_K": {"300 K": 247, "600 K": 317, "900 K": 347}, "gap_of_these_bands_eV": 8.08}, "ground_state": {"method": "r²SCAN", "program": "dft", "energy_above_hull_meV_per_atom": 18, "magnetic_order": "none"}, "notes_on_the_results": {"notes": ["The bands have a gap of 8.08 eV, against a gap of 8.08 eV without spin–orbit coupling.", "Within 0.3 eV of their top, the valence bands have maxima at the zone-boundary point k = (0, 0, 1) (one valley) and at Γ (one valley, 0.11 eV lower). Here k is in the reciprocal axes of the conventional cell. Valleys with a barrier of under 15 meV between them count as one.", "The values without an axis are for grains of all orientations side by side. It can conduct under 5% as well along c as it does at best, so the coefficient there is of little use.", "The highest power factor is sought among the dopings of 10¹⁷ to 10²¹ per cm³ that give the coefficient the carriers' own sign, and leave the Fermi level within 0.5 eV of the gap. At 300, 600 and 900 K it is still rising at one of those limits.", "The remaining notes are on the crystal's structure and ground state.", "The crystal lies 18 meV per atom above another structure of this formula, a measured one (COD 1541847) in space group R-3m."]}, "run_times": {"this_property": ["r²SCAN+SOC single point with band energies, 2 runs (8 atoms, 5×5×5 k-mesh): 4 s (bands at 59 k-points) and 7 s (bands at 218 k-points) on 16 vCPUs (Intel Xeon).", "r²SCAN+SOC single point with band energies (8 atoms, 5×5×5 k-mesh, bands at 16 k-points): 7 s on 4 vCPUs (Intel Xeon).", "BoltzTraP2, band interpolation and Boltzmann transport (8 atoms, 8 bands, 257 irreducible k-points): 8 s on 4 vCPUs (AMD EPYC).", "BoltzTraP2, band interpolation and search for valleys (8 atoms, 8 bands, 257 irreducible k-points): 4 s on 4 vCPUs (AMD EPYC).", "Together these used 4.2 vCPU-minutes."]}}